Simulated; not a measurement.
{"formula": "NbOBr3", "space_group": "P-42_1m", "property": "piezoelectric response", "method": {"name": "r²SCAN+rVV10, from the Berry phases and stresses of strained cells, the Born charges and the vibrations at Γ, at 0 K, with the response to a field in r²SCAN", "program": "dft", "known_error": "In our tests of r²SCAN on three crystals like wurtzite, d₃₃ was 2 to 20% from the measured one, and a soft crystal's coefficients, or those whose electrons' and atoms' parts largely cancel, can be much further off."}, "notes": ["The coefficients are the independent ones of one domain, in Voigt's notation, with x along a and y in the plane of a and b. e is for a held strain, and d for a free crystal. Both change sign in the inverted crystal.", "The remaining notes are on the crystal's structure and ground state.", "The gap of a halide in r²SCAN+rVV10 is typically 25 to 35% too narrow, by our tests."], "caution": "Some of these results are doubtful; see the notes after them.", "values": {"largest_longitudinal_e_C_per_m2": 0.01, "largest_longitudinal_d_pC_per_N": 0.3, "largest_shear_d_pC_per_N": 1.8, "size_of_hydrostatic_d_pC_per_N": 0.0, "largest_longitudinal_g_mV_m_per_N": 4.6, "largest_thickness_coupling_k2_percent": 0.0, "largest_shear_thickness_coupling_k2_percent": 0.0, "largest_clamped_film_e31f_C_per_m2": 0.02, "largest_harvesting_figure_GPa": 0.01, "e_C_per_m2": {"e14": 0.0, "e36": 0.02}, "d_pC_per_N": {"d14": -0.1, "d36": 1.8}, "elastic_constants_GPa": {"C11": 20.4, "C12": 13.1, "C13": 7.4, "C33": 83.7, "C44": 11.0, "C66": 12.2}}, "structure": {"cell": {"a": 11.576, "c": 3.884}, "sites": [["Nb", "4e", 0.1255, 0.6255, 0.204], ["O", "4e", 0.1153, 0.6153, 0.7458], ["Br", "4e", 0.3933, 0.8933, 0.7381], ["Br", "8f", 0.1058, 0.8346, 0.2532]], "relaxed_in": "r²SCAN+rVV10", "starting_structure": "a calculated one from the Materials Project"}, "ground_state": {"method": "r²SCAN+rVV10", "program": "dft", "energy_above_hull_meV_per_atom": 0, "magnetic_order": "none"}, "notes_on_the_results": {"notes": ["The longitudinal e is largest in size along (x, y, z) = (0.58, 0.58, 0.58), at +0.01 C/m². Of that, 0.00 comes from the electrons with the atoms held, and +0.01 from the atoms' shifts.", "A plate's most nearly longitudinal thickness vibration has a coupling k² of under 0.1%, however the plate is cut. A shear thickness vibration's k² is under 0.1% in any cut.", "In a film that its substrate holds in the plane, the transverse coefficient e₃₁,f, which is the charge on its faces for a stretch in the plane, is up to 0.02 C/m² in size, with the film's normal along c. The harvesting figure e₃₁,f²/ε is under 0.1 GPa.", "In size, the largest longitudinal d is 0.3 pC/N, along (x, y, z) = (0.58, 0.58, 0.58). The largest voltage coefficient g of a plate with electrodes on its faces, which is d over the free crystal's permittivity, both along its normal, is 4.6 mV m/N, along (x, y, z) = (0.60, 0.60, 0.52). The largest shear coefficient of any cut is 1.8 pC/N in size, with the field along c, and the shear in the plane normal to the field. The crystal isn't polar, so an equal pressure on all sides gives no polarisation.", "No total e here reaches 0.1 C/m², and two programs' values can differ by 0.02 C/m², so e and the figures that follow from it are rough."]}, "run_times": {"this_property": ["r²SCAN+rVV10 finite-difference Γ-point phonons with their ground state (20 atoms, 32 k-points): 1.7 min on 16 vCPUs (AMD EPYC).", "r²SCAN DFPT permittivity and Born charges with their ground state (20 atoms, 32 k-points, further k-points of its own for the field's response): 31 s on 16 vCPUs (AMD EPYC).", "r²SCAN+rVV10 single point with Berry-phase polarisation (20 atoms, 63 k-points): 21 s on 4 vCPUs (AMD EPYC).", "r²SCAN+rVV10 single point with Berry-phase polarisation, 4 runs (20 atoms, 63 k-points): 12 to 13 s each on 16 vCPUs (AMD EPYC), summing to 51 s.", "Together these used 50 vCPU-minutes."]}}